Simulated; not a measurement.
{"formula": "BaNdGaO4", "space_group": "P2_12_12_1", "property": "point defect", "of": {"defect": "Ga vacancy"}, "method": {"name": "r²SCAN supercell at one k-point, searched from several starting structures in PBEsol, corrected for its size, and set against HSE06's band edges", "program": "VASP 6.6.1, with our DFT code for the band edges and the permittivity, and pydefect 0.10.1 for the correction", "known_error": "This sort of defect wasn't checked systematically, but donors' levels deeper than 0.1 eV were 0.4 eV from measured ones on average, and anion vacancies' 0.6 eV, and localised holes were up to 0.8 eV too deep; formation energies were 0.5 eV off for Schottky and Frenkel pairs, nearly all in halides, and a like calculation of neutral oxygen vacancies was 0.8 eV off."}, "notes": ["Charges from +3 to −3 were calculated, in a supercell of 112 atoms whose images lie 12.2 Å apart. There, at one mean-value k-point, away from Γ, VASP relaxed 57 defect structures with PBEsol, and then, with r²SCAN, the best at each charge that the defect held. A relaxation stops, often at its first step in the second functional, once it is predicted to gain under 4 meV more in the first or 8 meV in the second, and that gain is counted. One that runs out of steps may have up to 50 meV left. The size correction (after Kumagai and Oba) uses a static permittivity of 17.2 to 19.2 by axis.", "Aligned by the mean electrostatic potential, HSE06's valence-band top lies 0.76 eV below r²SCAN's, and its conduction-band bottom 0.23 eV above r²SCAN's, whose gap is 4.49 eV with the supercell's settings. The 4f electrons of Nd are held in the core, so any band edge, level or trapping that they would bring is left out. Unless it is said below, a deep level stays put while those edges move, so its depth changes by that edge's shift.", "The remaining notes are on the crystal's structure and ground state.", "Nd is calculated as trivalent, with its 4f electrons held in the core, so their moment and levels are left out. Its PAW file is pslibrary's, regenerated with an added f projector that was set by agreement with VASP.", "The gap in r²SCAN is usually too narrow, but the 4f levels that are left out, above all Pr's and Tb's, can really lie inside a wide gap, and make the real one narrower still."], "caution": "Some of these results are doubtful; see the notes after them.", "values": {"host_band_gap_eV": 5.47, "stable_charges": [1, 0, -1, -2, -3], "further_charges_may_be_stable": true, "transition_levels": [{"charges": "+1/0", "above_valence_band_eV": 1.64, "below_conduction_band_eV": 3.84}, {"charges": "0/-1", "above_valence_band_eV": 1.64, "below_conduction_band_eV": 3.84}, {"charges": "-1/-2", "above_valence_band_eV": 1.73, "below_conduction_band_eV": 3.75}, {"charges": "-2/-3", "above_valence_band_eV": 1.87, "below_conduction_band_eV": 3.61, "kind": "hole localised at the defect"}], "formation_energy_with_fermi_level_at_valence_band_top_eV": {"+1": 1.79, "0": 3.43, "-1": 5.07, "-2": 6.79, "-3": 8.66}, "formation_energy_with_fermi_level_in_mid_gap_eV": 0.45, "growth_for_these_energies": {"favours_the_defect": "most", "chemical_potentials_from_elements_at_0_K_eV": {"Ga": -4.38}, "in_equilibrium_with": ["O₂ gas at 1000 K and 1 bar", "solid Ba₆Nd₂Ga₄O₁₅ from the Materials Project", "solid Nd₂O₃ from the Materials Project"]}, "opposite_growth": {"chemical_potentials_from_elements_at_0_K_eV": {"Ga": -0.04}, "in_equilibrium_with": ["solid Ba₃Ga₄O₉ from the Materials Project", "solid Nd₃GaO₆ from the Materials Project", "solid BaGa₄ from the Materials Project"], "adds_to_formation_energy_eV": 4.35}, "unpaired_electrons": {"+1": 0, "0": 1, "-1": 0, "-2": 1, "-3": 0}, "capture_of_a_carrier": {"charge_before": -2, "captures": "electron", "zero_phonon_line_eV": 3.61, "relaxation_energy_eV": 1.15, "mean_phonon_energy_meV": 42, "huang_rhys_factor": 27.6, "classical_barrier_to_nonradiative_capture_eV": 1.31, "emission_peak_if_radiative_eV": 2.45, "emission_width_at_300_K_eV": 0.63}}, "structure": {"cell": {"a": 5.861, "b": 7.113, "c": 9.942}, "sites": [["Ba", "4a", 0.0058, 0.0797, 0.4211], ["Nd", "4a", 0.0136, 0.2476, 0.7996], ["Ga", "4a", 0.0134, 0.5347, 0.4172], ["O", "4a", 0.0009, 0.9017, 0.9227], ["O", "4a", 0.1648, 0.7504, 0.4707], ["O", "4a", 0.2436, 0.4469, 0.3036], ["O", "4a", 0.2445, 0.9859, 0.183]], "relaxed_in": "r²SCAN", "starting_structure": "a measured one from the Crystallography Open Database"}, "ground_state": {"method": "r²SCAN", "program": "our DFT code", "energy_above_hull_meV_per_atom": 0, "magnetic_order_without_4f_moments": "none"}, "notes_on_the_results": {"notes": ["At the level (−2/−3) the hole is localised on a single O (one with 3 Ba and 2 Nd neighbours). Its energy is taken from the orbital that it empties, in the distorted cell with that orbital filled, since r²SCAN would spread it out, and moves with the valence-band top from r²SCAN to HSE06.", "At a charge of −3, its 4 nearest O (at first 1.85 Å away) move by 0.1 to 0.5 Å outwards. At a charge of −1, one O atom nearby moves 1.0 Å, and then has 1 O at 1.50 Å, while 2 other O atoms move 0.7 to 0.8 Å. At a charge of 0, with one unpaired electron and 78% of the atoms' spin on two O, one O atom nearby moves 1.6 Å, into the empty site, and then has 1 O at 1.40 Å. At a charge of +1, one O atom nearby moves 1.5 Å, into the empty site, and then has 2 O at 1.44 to 1.51 Å. At a charge of +3, one O atom nearby moves 1.7 Å, and then has 1 O at 1.36 Å, while one other O atom moves 1.5 Å towards the site, and 4 atoms have between them formed 2 O–O bonds of 1.35 Å. At a charge of −2 the defect has the localised hole. 72% of its orbital is on one O, with 11% on another O nearby. The first O's 2 bonds to Nd, of 2.27 to 2.47 Å, lengthen by between 0.08 and 0.17 Å, and its 3 bonds to Ba, of 2.63 to 2.80 Å, change by between −0.02 and +0.18 Å. Farther out, one O at 2.80 Å moves most, by 0.28 Å inwards.", "At a charge of −2 the defect can capture an electron from the conduction-band bottom, which frees 3.61 eV. The atoms then move, by 3.6 amu^½ Å in mass-weighted distance, and give 1.15 eV to phonons, so the emission peaks at 2.45 eV. Of that relaxation, 0.30 eV is the correction for the cell's size, mostly for the ions' polarisation beyond it. The motion and its forces are only those within the cell. By the forces that set off that motion, the phonons' mean energy is 42 meV, and so the Huang–Rhys factor is 28. That makes the band 0.52 eV wide at half its height in the cold, and 0.63 eV at 300 K. The two states' parabolas cross 1.3 eV up, which is the classical barrier to capture without light. Any error in HSE06's gap passes into these energies. Stiff modes rule the phonons' mean energy, so the Huang–Rhys factor is a lower bound. The electron is taken from its band's edge, though by this method it first traps itself in this crystal, by 0.83 eV, which would lower the zero-phonon line by as much. In our tests in GaN, this method's emission peaks were 0.15 to 0.9 eV too low.", "At a charge of −3 at least one starting structure didn't settle, or rearranged the whole cell, and is left out. At a charge of −1 or above, the vacancy's holes can bond the anions around it in many ways. So further starting structures brought those anions together, or moved one towards the empty site. The most promising new structures, if any, were also relaxed in r²SCAN, and count where it finds them clearly lower. A still lower one isn't ruled out.", "These further numbers aren't settled. A state at a charge of +2 isn't counted, since this method can't put a further, loosely held hole on the same footing as the trapped first one. If it is counted, then by r²SCAN's own states, at +3, +2, +1, 0, −1, −2 and −3, without the trapped one, (+3/+2) lies 0.87 eV above the valence-band top, and (+2/+1) lies 1.23 eV above the valence-band top.", "At a charge of +3, but for the move of the valence-band top to HSE06's, holes are bound hardly more deeply than in the perfect crystal, if at all, and may lie on the host. So that charge isn't counted. By this method a hole also traps itself in the perfect crystal, by 0.59 eV, so no more than the rest of its depth binds it to the defect. Whether a charge more positive than +1 is stable isn't known, since that turns on an energy that this method can't give.", "These numbers aren't settled, and are only for information. With the Fermi level at the valence-band top, the formation energy came out at −0.31 eV at a charge of +3. Counted from the valence-band top, the runs put the level (+3/+1) at 1.05 eV.", "O₂ is taken as no richer than at 1000 K and 1 bar, and all else is at 0 K. With the Fermi level less than 2.59 eV below the conduction-band bottom its energy is below zero, so it would form until it had pushed the Fermi level back.", "The charges 0, −1 and −2 are stable by 0.07 eV at most, which is within this method's error, so they may not all be stable. Only the nearest neighbours are listed, so longer bonds may be left out. HSE06 often makes so wide a gap too narrow, by a few tenths of an eV or, in the widest, by over 2 eV, so levels may lie further from one edge or both than is given, and one just inside the true gap may be missed. The edges' error also passes into the formation energies of charged states, and of those with a shallow or localised carrier."]}, "run_times": {"this_property": ["Our DFT code, r²SCAN single point (28 atoms, 24 k-points): 18 s on 4 vCPUs (AMD EPYC).", "Our DFT code, HSE06 single point with band energies (28 atoms, 18 k-points, bands at 2 k-points): 4.8 min on 16 vCPUs (Intel Xeon).", "Our DFT code, r²SCAN single point with band energies (28 atoms, 60 k-points, bands at 4 k-points): 39 s on 4 vCPUs (AMD EPYC).", "Our DFT code, r²SCAN DFPT Γ-point phonons, permittivity and Born charges with their ground state (28 atoms, 24 k-points, 96-point k-mesh for the field's response in a reduced basis): 17 min on 16 vCPUs (AMD EPYC).", "pydefect, finite-size charge corrections, 69 runs: 2 to 8 s each on 4 vCPUs, summing to 3.2 min.", "Its runs, timed or not, include those on the perfect crystal, and any on an element, but not those behind its hull of competing phases."]}}